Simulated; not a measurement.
{"formula": "MgTi2O5", "space_group": "Cmcm", "property": "point defect", "of": {"defect": "O vacancy", "site": ["O", "8f", 0, 0.0465, 0.113]}, "method": {"name": "r²SCAN supercell at one k-point, searched from several starting structures in PBEsol, corrected for its size, and set against HSE06's band edges", "program": "VASP 6.6.1, with our DFT code for the band edges and the permittivity, and pydefect 0.10.1 for the correction", "known_error": "Seven anion vacancies' levels were 0.6 eV from measured ones on average; formation energies were 0.5 eV off for Schottky and Frenkel pairs, nearly all in halides, and a like calculation of neutral oxygen vacancies was 0.8 eV off."}, "notes": ["The remaining notes are on the crystal's structure and ground state.", "In a wide-gap oxide of Ti, V, Nb, Ta, Mo or W, the gap in r²SCAN is typically 0 to 15% below the measured edge of absorption, by our tests."], "caution": "Some of these results are doubtful; see the notes after them.", "structure": {"cell": {"a": 3.729, "b": 9.725, "c": 10.015}, "sites": [["Mg", "4c", 0, 0.196, 0.25], ["Ti", "8f", 0, 0.1328, 0.5672], ["O", "4c", 0, 0.7832, 0.25], ["O", "8f", 0, 0.0465, 0.113], ["O", "8f", 0, 0.3137, 0.0623]], "relaxed_in": "r²SCAN", "starting_structure": "a calculated one from the Materials Project"}, "values": {"host_band_gap_eV": 4.48, "stable_charges": [2, 1, 0], "further_charges_may_be_stable": true, "transition_levels": [{"charges": "+2/+1", "above_valence_band_eV": 3.7, "below_conduction_band_eV": 0.79, "kind": "electron localised at the defect"}, {"charges": "+1/0", "above_valence_band_eV": null, "below_conduction_band_eV": null}], "formation_energy_with_fermi_level_at_valence_band_top_eV": {"+2": -5.64, "+1": -1.94, "0": 2.06}, "formation_energy_with_fermi_level_in_mid_gap_eV": -1.15, "growth_for_these_energies": {"favours_the_defect": "most", "chemical_potentials_from_elements_at_0_K_eV": {"O": -3.85}, "in_equilibrium_with": ["solid MgTiO₃ from the Materials Project", "solid Mg₁₁Ti₂₅O₆₀ from the Materials Project"]}, "opposite_growth": {"chemical_potentials_from_elements_at_0_K_eV": {"O": -1.1}, "in_equilibrium_with": ["O₂ gas at 1000 K and 1 bar"], "adds_to_formation_energy_eV": 2.75}, "unpaired_electrons": {"+2": 0, "+1": 1, "0": 0}, "capture_of_a_carrier": {"charge_before": 1, "captures": "hole", "zero_phonon_line_eV": 3.7, "relaxation_energy_eV": 0.99, "mean_phonon_energy_meV": 86, "huang_rhys_factor": 11.5, "classical_barrier_to_nonradiative_capture_eV": 1.86, "emission_peak_if_radiative_eV": 2.71, "emission_width_at_300_K_eV": 0.71}}, "ground_state": {"method": "r²SCAN", "program": "our DFT code", "energy_above_hull_meV_per_atom": 0, "magnetic_order": "none"}, "notes_on_the_results": {"notes": ["Charges from +2 to 0 were calculated, in a supercell of 80 atoms whose images lie 9.7 Å apart. There, at one mean-value k-point, away from Γ, VASP relaxed eight defect structures with PBEsol, and then, with r²SCAN, the best at each charge that the defect held. A relaxation stops, often at its first step in the second functional, once it is predicted to gain under 4 meV more in the first or 8 meV in the second, and that gain is counted. One that runs out of steps may have up to 50 meV left. The size correction (after Kumagai and Oba) uses a static permittivity of 19 to 27 by axis. Of three sites it is on the one that is lowest at a charge of +2, by 0.36 and 0.44 eV in PBEsol. Its other charges were started only there, and on another site its levels may differ.", "Aligned by the mean electrostatic potential, HSE06's valence-band top lies 0.66 eV below r²SCAN's, and its conduction-band bottom 0.58 eV above r²SCAN's, whose gap is 3.24 eV with the supercell's settings. Unless it is said below, a deep level stays put while those edges move, so its depth changes by that edge's shift.", "At the level (+2/+1) the electron is localised on a single Ti (one with 5 O neighbours). Its energy is taken from the orbital that it fills, in the distorted cell with that orbital empty, since r²SCAN would spread it out, and moves with the conduction-band bottom from r²SCAN to HSE06. The level (+1/0) isn't settled, since if the localised electron comes out too deep, it comes out too near the conduction band. The crossing (+2/0) doesn't depend on that, and lies 3.85 eV above the valence-band top.", "At a charge of +2, its 2 nearest Ti (at first 1.80 to 1.99 Å away) move about 0.3 Å outwards, and its nearest Mg (at first 2.00 Å away) moves about 0.2 Å outwards. At a charge of 0, its 2 nearest Ti (at first 1.80 to 1.99 Å away) move about 0.05 Å outwards, and its nearest Mg (at first 2.00 Å away) moves about 0.05 Å outwards. At a charge of +1 the defect has the localised electron. 82% of its orbital is on one Ti. The Ti's 5 bonds to O, of 1.86 to 1.93 Å, lengthen by between 0.04 and 0.10 Å.", "At a charge of +1 the defect can capture a hole from the valence-band top, which frees 3.70 eV. The atoms then move, by 1.4 amu^½ Å in mass-weighted distance, and give 0.99 eV to phonons, so the emission peaks at 2.71 eV. Of that relaxation, 0.38 eV is the correction for the cell's size, mostly for the ions' polarisation beyond it. The motion and its forces are only those within the cell. By the forces that set off that motion, the phonons' mean energy is 86 meV, and so the Huang–Rhys factor is 11. That makes the band 0.69 eV wide at half its height in the cold, and 0.71 eV at 300 K. The two states' parabolas cross 1.9 eV up, which is the classical barrier to capture without light. Any error in HSE06's gap passes into these energies. Stiff modes rule the phonons' mean energy, so the Huang–Rhys factor is a lower bound. The hole is taken from its band's edge, though by this method it first traps itself in this crystal, by 0.59 eV, which would lower the zero-phonon line by as much. In our tests in GaN, this method's emission peaks were 0.15 to 0.9 eV too low.", "No run was made at a negative charge, since the search stops where PBEsol shows no level of the defect's own for more electrons, so such a state isn't ruled out.", "By this method an electron also traps itself in the perfect crystal, by 0.24 eV, so no more than the rest of its depth binds it to the defect.", "These numbers aren't settled, and are only for information. Counted from the valence-band top, the runs put the level (+1/0) at 4.00 eV.", "O₂ is taken as no richer than at 1000 K and 1 bar, and all else is at 0 K. With the Fermi level less than 2.82 eV above the valence-band top its energy is below zero, so it would form until it had pushed the Fermi level back.", "The charge +1 is stable by only 0.15 eV, which is within this method's error, so it may not be stable at all. In such a compound of Ti, HSE06's gap may be too wide as well as too narrow, and the levels' depths err with it. The edges' error also passes into the formation energies of charged states, and of those with a shallow or localised carrier."]}, "run_times": {"this_property": ["Our DFT code, r²SCAN single point (16 atoms, 48 k-points): 5 s on 4 vCPUs (AMD EPYC).", "Our DFT code, HSE06 single point with band energies (16 atoms, 30 k-points, bands at 3 k-points): 40 s on 16 vCPUs (AMD EPYC).", "Our DFT code, r²SCAN single point with band energies (16 atoms, 108 k-points, bands at 4 k-points): 7 s on 4 vCPUs (AMD EPYC).", "Our DFT code, r²SCAN DFPT Γ-point phonons, permittivity and Born charges with their ground state (16 atoms, 48 k-points, further k-points of its own for the field's response): 28 s on 16 vCPUs (AMD EPYC).", "pydefect, finite-size charge corrections, 13 runs: 2 to 7 s each on 4 vCPUs, summing to 42 s.", "Its runs, timed or not, include those on the perfect crystal, and any on an element, but not those behind its hull of competing phases."]}}